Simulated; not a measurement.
{"formula": "AuGeTe", "space_group": "P2_1/c", "property": "plasma frequency and Fermi velocity", "method": {"name": "r²SCAN+rVV10", "program": "The DFT code and BoltzTraP2 26.3.1", "known_error": "In our tests on 28 metals, its plasma frequencies missed the measured ones by 13% in the median and were mostly too high, most of all in the magnets Fe and FeSn, at 1.7 and 2.6 times the measured."}, "notes": ["BoltzTraP2 interpolated the bands from 1456 irreducible k-points. The sums over the Fermi surface are at 300 K, without spin–orbit coupling. The plasma frequency is Drude's, unscreened. All electrons are taken to have one mean free path λ, which isn't calculated. Correlations that make electrons heavier are left out."], "caution": "The crystal's structure or ground state is in some doubt; see the notes after the results.", "structure": {"cell": {"a": 6.882, "b": 6.931, "c": 6.844, "beta": 114.26}, "sites": [["Au", "4e", 0.2411, 0.0265, 0.1107], ["Ge", "4e", 0.1831, 0.1493, 0.4299], ["Te", "4e", 0.2545, 0.6346, 0.2402]], "relaxed_in": "r²SCAN+rVV10", "starting_structure": "a calculated one from the Alexandria database"}, "values": {"plasma_frequency_eV": 3.62, "rms_fermi_velocity_1e5_m_per_s": 6.14, "resistivity_times_mean_free_path_1e-16_ohm_m2": 25.3, "lowest_plasma_frequency_eV": 1.71, "highest_plasma_frequency_eV": 4.34, "resistivity_times_mean_free_path_along_best_axis_1e-16_ohm_m2": 17.8, "resistivity_times_mean_free_path_along_worst_axis_1e-16_ohm_m2": 85.3}, "ground_state": {"method": "r²SCAN+rVV10", "program": "dft", "energy_above_hull_meV_per_atom": 49, "magnetic_order": "none"}, "notes_on_the_results": {"notes": ["The plasma frequency is 4.34 eV at 2° from c, 4.18 along b and 1.71 at 2° from the normal to the bc plane, with a root mean square of 3.62. On their own k-mesh, these sums have 0.33 states per eV and atom at the Fermi level.", "The resistivity times λ is 17.8 × 10⁻¹⁶ Ω m² at 3° from c, 19.8 along b and 85.3 at 3° from the normal to the bc plane, with a harmonic mean of 25.3.", "The remaining notes are on the crystal's structure and ground state.", "Another structure of this formula, one from Alexandria in space group Pmn2_1, lies 10 meV per atom below the crystal."]}, "run_times": {"this_property": ["r²SCAN+rVV10 single point with band energies, 8 runs (12 atoms, 144 k-points): from 17 s (bands at 552 k-points) to 2.0 min (bands at 728 k-points) on 16 vCPUs, summing to 6.3 min.", "BoltzTraP2, band interpolation and Boltzmann transport, 4 runs (12 atoms, 4 bands): from 4 s (200 irreducible k-points) to 12 s (1,456 irreducible k-points) on 4 vCPUs (AMD EPYC), summing to 26 s.", "Together these used 1.7 vCPU-hours."]}}